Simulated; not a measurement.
{"material": "amorphous B₅₉H₂₇N₁₄ at 2.428 g/cm³", "nominal_atomic_percent": {"B": 59.0, "H": 27.0, "N": 14.0}, "how_its_cells_were_made": "Learned potentials (NEPs) cooled 6 melts of about 122 atoms (starting temperature 3000 to 3700 K) at 6.6 to 120 K/ps, at the stated density. Of several coolings of each, the amorphous one of lowest energy was annealed by the learned potential PET-MAD. The amorphous ones were 6 from NEP89. VASP, in r²SCAN+rVV10 without spin, then relaxed each glass's atoms at 0 K. Springs hindered gas molecules from forming while it was hot. The density is an input. So fast a quench leaves far more dangling bonds than a real film has, and the composition may really crystallise or unmix.", "caution": "Some of these results are doubtful; see the notes after them.", "cell": "Number 1 of 6. One cell's values scatter about the glass's.", "atoms_in_the_cell": {"B": 72, "H": 33, "N": 17}, "structure": {"method": "A learned potential's quench, last relaxed in r²SCAN+rVV10 by our DFT code.", "cubic_cell_side_angstrom": 8.954, "positions_angstrom": {"B": [[4.72, 6.74, 2.05], [8.47, 8.73, 1.68], [6.96, 0.28, 5.97], [7.42, 5.75, 3.14], [0.61, 5.25, 1.0], [8.83, 3.74, 1.65], [1.09, 3.78, 0.32], [3.46, 2.66, 1.78], [8.76, 1.45, 7.41], [2.21, 1.75, 2.32], [5.02, 7.8, 3.31], [4.32, 3.92, 7.06], [2.65, 1.35, 6.82], [6.73, 4.59, 0.71], [3.12, 6.19, 8.49], [3.26, 6.65, 6.77], [3.73, 8.93, 0.35], [4.96, 3.51, 2.18], [3.63, 0.92, 1.74], [6.32, 7.33, 2.28], [4.46, 5.59, 7.36], [4.92, 7.13, 4.97], [2.48, 0.48, 8.39], [3.91, 7.26, 0.68], [1.48, 4.87, 3.52], [2.29, 5.04, 0.58], [2.81, 4.88, 2.52], [6.81, 7.64, 6.61], [1.43, 2.11, 0.73], [3.88, 1.13, 4.58], [5.7, 6.18, 6.17], [2.9, 3.24, 6.24], [0.42, 4.45, 5.67], [7.16, 8.7, 8.88], [6.22, 5.67, 1.98], [2.45, 7.75, 8.89], [0.29, 8.6, 5.96], [4.48, 0.36, 3.1], [4.28, 3.96, 5.38], [0.01, 5.18, 2.64], [0.42, 3.56, 3.29], [6.02, 2.84, 3.35], [5.19, 4.56, 0.9], [0.84, 0.98, 8.6], [3.92, 6.52, 3.65], [2.28, 3.28, 3.25], [3.39, 2.67, 7.8], [3.3, 2.8, 4.65], [5.9, 4.61, 3.46], [2.69, 3.18, 0.25], [0.73, 7.63, 8.61], [4.78, 5.32, 4.56], [5.56, 1.15, 6.73], [1.51, 5.95, 2.22], [4.68, 5.9, 0.03], [7.4, 6.19, 5.78], [2.16, 1.76, 4.07], [5.55, 2.98, 6.2], [6.47, 7.8, 4.09], [4.45, 5.19, 2.79], [5.2, 1.72, 2.16], [3.68, 4.19, 1.28], [2.8, 0.44, 3.17], [6.62, 1.24, 8.09], [4.97, 2.54, 4.7], [5.64, 1.24, 3.87], [5.07, 2.42, 7.78], [4.07, 0.36, 6.09], [8.3, 5.47, 7.82], [6.01, 6.3, 8.11], [0.52, 2.12, 2.17], [4.03, 0.99, 7.68]], "H": [[7.72, 3.72, 4.62], [1.72, 7.09, 2.24], [6.62, 3.49, 6.07], [5.65, 2.6, 8.8], [1.77, 1.02, 6.13], [7.66, 0.62, 4.03], [6.45, 5.24, 5.78], [0.57, 8.77, 3.87], [1.18, 1.54, 4.65], [7.78, 2.85, 8.82], [6.56, 4.38, 7.6], [4.75, 8.22, 0.07], [1.32, 7.42, 4.52], [2.26, 8.37, 3.14], [3.04, 7.91, 5.2], [1.79, 7.72, 6.89], [1.85, 4.77, 7.08], [0.59, 6.76, 6.65], [0.04, 7.82, 2.23], [1.52, 5.25, 4.69], [5.9, 1.48, 1.25], [7.65, 1.46, 2.6], [1.14, 3.35, 7.18], [7.04, 2.69, 1.47], [7.17, 2.7, 3.32], [0.36, 3.8, 8.32], [8.72, 2.5, 5.1], [6.42, 0.27, 1.75], [2.41, 6.14, 6.09], [8.1, 6.53, 0.5], [8.4, 7.16, 4.3], [2.83, 6.84, 3.89], [7.35, 2.88, 7.1]], "N": [[1.57, 3.97, 6.49], [8.93, 6.23, 8.93], [6.75, 7.57, 8.01], [8.56, 1.08, 2.42], [6.75, 0.32, 4.41], [8.42, 0.79, 6.21], [0.77, 7.7, 7.02], [3.8, 7.81, 5.87], [7.48, 6.7, 4.38], [6.95, 8.41, 1.45], [7.55, 3.45, 1.08], [8.71, 3.46, 4.7], [6.98, 5.06, 8.23], [8.85, 8.79, 0.16], [0.67, 8.18, 4.68], [7.68, 2.29, 7.86], [8.56, 5.4, 6.37]]}}, "density": {"method": "It's an input.", "g_per_cm3": 2.43}, "pressure": {"method": "The static pressure at that density, in r²SCAN+rVV10 by our DFT code.", "known_error": "It was within 1.5 GPa of VASP's in 19 films. It depends on the quench, and isn't a prediction of a deposited film's stress.", "caution": "Some of these results are doubtful; see the notes after them.", "gpa": 20.7, "notes_on_the_results": {"caution": ["At this density the quenched network is strongly compressed, so the values below aren't those of a film that is free of stress."]}}, "thermal_conductivity": {"method": "Calculated by the harmonic theory of Allen and Feldman, in r²SCAN+rVV10 without spin, by our plane-wave PAW DFT code. That relaxed the cell's atoms again at its volume, to 0.003 eV/Å, and found its force constants by perturbation theory, at 500 eV and the k-point (¼, ¼, ¼). They were interpolated to 4×4×4 wavevectors. The long-ranged forces of the Born charges are left out in this cell, and the levels there are smeared by 0.05 eV. A mode's diffusivity sums its couplings to the others by the heat flux, and we gave that sum's delta function a Gaussian's standard deviation of 2.2 meV, which is four spacings of the lower half of the modes. The modes have Bose–Einstein statistics, and the structure is frozen at every temperature. Anharmonicity, the long free paths of sound waves, any electrons' heat and a film's interfaces are left out.", "known_error": "It failed its check, and can read far too low. For 17 films of silicon nitride, silicon and carbon at room temperature, it gave a median 0.7 of the measured value, and 0.4 to 1.0 for eight in ten. It told them apart no better than one constant does. Hydrogenated silicon came out at a third of the measured value, and a bulk diamond-like carbon at under a tenth. Three carbon films read 0.8 to 1.5 at room temperature, and 0.4 to 0.9 at 100 K.", "cautions": ["Some of these results are doubtful; see the notes after them."], "at_300_k_w_per_m_k": 1.48, "along_x_y_and_z_at_300_k_w_per_m_k": [1.39, 1.56, 1.5], "by_temperature_w_per_m_k": {"100 K": 0.44, "150 K": 0.764, "200 K": 1.05, "250 K": 1.29, "300 K": 1.48, "400 K": 1.75, "500 K": 1.92, "600 K": 2.03}, "notes_on_the_results": {"cautions": ["In this cell, halving or doubling the Gaussian changes the value at 100 K by 23%.", "Its response to a field was very uneven, or off by over 10% by the program's estimate, so it was run again without the field."]}}, "notes_on_the_results": {"caution": ["Some or all of this glass's cells have partly unmixed, into domains about as wide as a cell. So the values can depend on the cell's size, and needn't be a uniform glass's."]}, "run_times": ["r²SCAN+rVV10 relaxation, perturbation theory with a field and Allen–Feldman sums in our DFT code (122 atoms): 397 s on 16 vCPUs (AMD EPYC).", "r²SCAN+rVV10 relaxation, perturbation theory and Allen–Feldman sums in our DFT code (122 atoms): 315 s on 16 vCPUs (AMD EPYC)."]}